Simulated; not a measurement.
{"formula": "SbF3", "space_group": "Ama2", "property": "relaxed structure and ground state", "method": {"name": "OFR2", "program": "VASP 6.6.1", "in_general": "The crystal is relaxed with density functional theory in VASP, a plane-wave PAW code, using OFR2, a meta-GGA functional that takes the density's Laplacian in place of the orbitals' kinetic energy, with spin. DFT starts from a learned potential's guess (PET-MAD or PET-OMat) where that lies near the starting structure, and from the starting structure too where the guess goes far. A few collinear magnetic orders are tried wherever a moment survives, and the relaxation keeps the starting symmetry unless such an order lowers it. All this is at 0 K, for perfectly ordered crystals, without zero-point energy, spin–orbit coupling, a Hubbard U or long-range dispersion forces. VASP gives the energies, forces and stresses, and our own optimiser moves the atoms and the cell, with the stress corrected for the finite cutoff. In our tests 14 of 17 magnets with up to four atoms gave a result, for 4 to 38 core-hours each, and most larger ones hadn't after three hours on 16 CPUs. Its stress missed its energy's slope by enough to move the volumes of elemental H, Mn and Fe by 4 to 5%, and its forces on Zr were noisy by up to 0.08 eV/Å. Two elements that it doesn't take here converged in it to energies that seem too low by over 0.1 eV per atom, and a compound could do the same.", "caveats": ["In our tests this functional took one or more elements, which it isn't run on, to energies that seem too low by over 0.1 eV per atom. A compound could do the same."]}, "values": {"volume_Å3_per_atom": 16.01, "density_g_per_cm3": 4.63, "formation_energy_eV_per_atom": -2.237, "band_gap_eV": 4.62, "least_direct_gap_eV": 5.0, "magnetic_order": "none"}, "structure": {"cell": {"a": 7.147, "b": 7.374, "c": 4.862}, "sites": [["Sb", "4b", 0.25, 0.2097, 0], ["F", "4b", 0.25, 0.4596, 0.1447], ["F", "8c", 0.0678, 0.2971, 0.7247]], "relaxed_in": "OFR2", "starting_structure": "a measured one from the Crystallography Open Database", "before_relaxation": {"space_group": "Ama2", "cell": {"a": 7.26, "b": 7.46, "c": 4.95}, "sites": [["Sb", "4b", 0.25, 0.2138, 0], ["F", "4b", 0.25, 0.4474, 0.153], ["F", "8c", 0.0685, 0.294, 0.7398]]}}, "measured": ["Measured at an unlisted temperature: a = 7.260 Å, b = 7.460 Å and c = 4.950 Å (Journal of the Chemical Society A: Inorganic, Physical, Theoretical, page 2751, 1970; COD 1527327). The relaxed volume is 4.4% smaller. In the measured cell, the relaxed fractional coordinates put every atom within 0.10 Å of its measured place. One Sb atom's 3 nearest F in the measured crystal lie at a mean of 1.92 Å, and in the relaxed one the same atoms lie at a mean of 1.97 Å. Either the calculation or the measurement may be at fault, since published coordinates are often much less sure than the cell."], "notes_on_the_results": {"notes": ["Relaxed SbF₃: space group Ama2, 8 atoms in the primitive cell, 16.01 Å³ per atom, 4.63 g/cm³", "Neighbours: Sb has 6 F (3 at 1.97 to 1.98 and 3 at 2.52 to 2.53 Å) [SbF₃ trigonal pyramid]. F1 has 2 Sb at 1.97 and 2.53 Å (158° apart). F2 has 2 Sb at 1.98 and 2.52 Å (152° apart).", "The strongest bonds, judged by their lengths, form separate SbF₃ groups, and the shortest contact between those is Sb–F at 2.52 Å.", "Formation energy: −2.237 eV per atom, from rhombohedral Sb (space group R-3m) and F₂ molecules.", "Magnetism: no moments survive from a start with parallel spins.", "Band gap (OFR2): 4.62 eV, indirect, from a point near k = (0.08, 1, 0) to Γ. The least direct gap is 5.00 eV, at a point near k = (0.25, 0.75, 0). Here k is in the reciprocal axes of the conventional cell."]}, "run_times": {"this_calculation": ["VASP, OFR2 single point (8 atoms, 48 k-points, spin-polarised, light settings): 1.9 min on 4 vCPUs (AMD EPYC).", "The learned potential PET-OMat, finite-difference Hessian to precondition DFT's relaxation, 2 runs (8 atoms): 10 to 12 s each on 4 vCPUs (AMD EPYC).", "VASP, OFR2 relaxation (8 atoms, 48 k-points, 6 steps): 14 min on 4 vCPUs (AMD EPYC).", "VASP, OFR2 relaxation (8 atoms, 144 k-points, 3 steps): 4.1 min on 16 vCPUs (AMD EPYC).", "VASP, OFR2 single point with band energies (8 atoms, 96 k-points, bands at 96 k-points): 5.1 min on 4 vCPUs (AMD EPYC).", "Together these used 2.5 vCPU-hours."]}}